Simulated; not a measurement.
{"material": "amorphous SiO₂/largely crystalline HfO₂ with an oxide layer of 75% Sr and 25% Ho", "family": "dipole layers between amorphous silica and largely crystalline hafnia", "design": {"dopant": "Sr", "codopant": "Ho", "share": 25}, "added_cations_1e14_per_cm2": {"Ho": 1.81, "Sr": 5.44}, "method": "Learned potentials made this structure. NEP89 quenched the two films, and PET-MAD relaxed them, and then, with every mass set to 25 u, melted the middle of the stack at 5000 K, held it at 3200 K for 4.5 ps, cooled it to 1400 K in 9 ps and then to 100 K, and relaxed it. r²SCAN in our DFT code at 500 eV (PAW, Γ point, dipole correction) then relaxed it for up to 12 steps, towards 0.12 eV/Å. Atoms tagged 0 stayed where the potentials put them, and those tagged 2 moved as one body. The undoped stacks' and crystalline oxides' values were calculated beforehand in our DFT code, with the same PAW files. A threshold shift is the vacuum step of a blank, which is the same stack with a layer of HfO₂, less this stack's. The learned potential is poor for open 4f shells, so it melted Y in place of Ho, and only the DFT relaxation tells the two apart. There Ho is trivalent, with its 4f electrons held in the core, so their levels are left out of the gap.", "check_against_measurements": "This method missed its check: for six elements, differences between mean shifts were 0.32 V off, where 0.25 was allowed and predicting no change gives 0.44. That supports a large change's direction, and not its size. The other quantities are unchecked. No measured shift was compared for Ho. Measured with Sr alone, in other stacks: the most negative of five caps of unknown dose (Kirsch et al., Applied Physics Letters, 2008), whose shifts were 0.25 to 0.6 V in size (Sivasubramani et al., VLSI Symposium 2007).", "limits": "There is no silicon channel, gate metal or fixed charge, and the layer was put at the interface by hand. The potentials have no explicit long-range electrostatics. PET-MAD's energies favour large dipoles more than r²SCAN's do, so it probably exaggerates differences between layers. The slab's free faces can set its gap. The melt's height is fixed by an assumed volume for each oxide, which the added thickness mostly repeats.", "note": "This is one small glass. Its step scatters from glass to glass by 0.6 to 1.2 V, depending on the layer, so only the mean of many is a prediction. A state's shares are as our DFT code divides it among the atoms, and another division would give other shares.", "caution": "Some of these results are doubtful; see the notes after them.", "zero_of_the_shifts": "The blank only adds HfO₂ to HfO₂, which should shift nothing, yet its vacuum step lies 0.26 ± 0.05 V from that of the stack with no layer, for an unknown cause. So the zero of these shifts is unsure by about that much, and those from the blank were mostly more negative than the measured ones.", "threshold_shift_of_all_cells_V": {"mean": -0.954, "standard_error": 0.081, "cells": 128, "mean_from_the_stack_with_no_layer": -0.689}, "r2SCAN": {"vacuum_step_hafnia_less_silica_eV": -0.167, "slab_gap_eV": 3.854, "highest_filled_state_shares": {"O": 0.95, "Si": 0.02, "Hf": 0.01, "Sr": 0.01, "Ho": 0.02}, "lowest_empty_state_shares": {"O": 0.61, "Si": 0.29, "Hf": 0.02, "Sr": 0.07, "Ho": 0.0}, "threshold_shift_V": -1.353, "largest_force_left_eV_per_angstrom": 0.122, "dopants": {"Ho": {"effective_coordination_number": 4.84, "oxygen_bond_angstrom": 2.221, "share_of_its_oxygens_on_Si": 0.36, "share_of_its_oxygens_on_Hf": 0.64}, "Sr": {"effective_coordination_number": 5.32, "oxygen_bond_angstrom": 2.52, "share_of_its_oxygens_on_Si": 0.58, "share_of_its_oxygens_on_Hf": 0.46}}, "Si_O_Si_bridges": 42, "oxygens_on_one_Si": 11, "O_O_bonds": 0}, "structure_from_the_learned_potentials": {"cell_angstrom": [10.5, 10.5, 29.0], "elements": "O Si O Si O O O Si O O Si Si O O Si Si O Si O Si O O O O O O Si O O Si Si O Si O O O O O O O O O Si O Si Si Si Si O O O O O O O O Si Si O O O O Si Si O O Si O O O O Si O O Hf O Hf O O O O O O O Hf Hf O Hf O O O O O O O O O O O Hf O Hf O O O Hf Hf O Hf O Hf O O O O Hf O O O O O Hf Hf Hf O Hf O Hf O O O O O Hf Hf O Hf Hf Hf O Hf O Hf O Sr O O O O O Ho O Sr O Sr O O Sr Ho Sr Sr", "tags": "10011010111001110001011000111001110010000001100101111000100010110011111012112111111111122212211122222221211122212221212122211111222121122221112211111111111111111", "positions_angstrom": [[6.971, 2.846, 11.89], [8.084, 5.656, 6.52], [2.458, 1.23, 7.717], [0.403, 1.305, 12.068], [4.034, 6.022, 9.777], [4.621, 7.228, 5.426], [2.353, 3.145, 9.765], [8.967, 0.831, 7.105], [3.138, 10.48, 14.446], [5.162, 0.48, 12.95], [2.678, 3.329, 11.35], [7.81, 8.662, 6.722], [7.625, 8.585, 8.355], [6.035, 7.63, 10.209], [2.558, 6.459, 12.011], [6.528, 9.083, 9.546], [8.011, 5.58, 8.149], [2.859, 3.557, 5.688], [8.404, 7.239, 6.194], [7.668, 8.032, 14.444], [5.014, 1.647, 7.163], [6.658, 8.738, 13.294], [0.339, 0.384, 13.376], [6.356, 9.006, 6.09], [0.539, 3.223, 7.885], [4.599, 8.04, 7.889], [5.778, 3.273, 10.883], [8.638, 5.934, 10.827], [3.405, 2.58, 13.899], [5.016, 5.669, 5.84], [3.93, 6.607, 8.315], [6.691, 9.961, 10.925], [1.265, 7.405, 9.172], [1.913, 7.147, 13.313], [9.648, 1.973, 6.156], [4.716, 5.544, 7.417], [9.502, 2.158, 11.906], [10.43, 6.488, 8.873], [6.643, 5.344, 5.756], [5.637, 10.237, 8.679], [2.336, 6.854, 8.073], [2.965, 3.714, 7.299], [6.07, 1.26, 8.31], [5.985, 4.973, 11.024], [4.186, 1.182, 14.15], [10.417, 3.417, 6.366], [4.815, 8.59, 6.36], [6.507, 10.167, 12.535], [9.85, 0.458, 8.399], [9.312, 9.023, 10.375], [7.734, 0.582, 13.106], [2.408, 4.851, 11.88], [1.749, 7.175, 10.733], [3.967, 4.629, 5.093], [7.546, 1.38, 7.663], [0.984, 8.976, 8.964], [8.156, 2.138, 12.817], [3.644, 0.997, 6.574], [3.87, 9.921, 6.144], [9.304, 4.615, 6.136], [4.282, 3.034, 11.418], [1.226, 3.705, 5.384], [8.949, 6.148, 9.344], [5.182, 6.392, 10.833], [8.76, 9.914, 6.317], [3.258, 1.998, 5.328], [10.328, 9.97, 9.604], [1.619, 2.367, 12.062], [5.976, 2.423, 9.501], [4.213, 6.82, 12.092], [0.612, 0.374, 10.732], [2.073, 2.758, 8.251], [1.591, 3.895, 16.451], [3.322, 9.042, 22.086], [8.641, 3.398, 18.578], [8.565, 7.268, 20.102], [1.57, 7.928, 22.371], [1.568, 7.677, 20.208], [3.302, 10.172, 18.048], [3.41, 2.424, 18.176], [8.601, 10.468, 19.81], [5.035, 5.169, 20.102], [5.145, 2.381, 20.199], [3.32, 7.552, 18.255], [3.324, 1.007, 19.697], [3.297, 6.269, 19.779], [5.013, 10.363, 19.964], [10.321, 0.015, 23.474], [8.569, 4.112, 23.9], [5.068, 4.112, 23.907], [10.063, 4.844, 18.465], [8.572, 1.306, 23.849], [1.572, 9.366, 23.898], [5.063, 7.736, 20.206], [4.9, 8.452, 16.257], [7.201, 4.744, 18.931], [10.32, 9.042, 22.085], [8.569, 9.364, 23.9], [5.07, 6.555, 23.85], [3.322, 5.262, 23.476], [10.317, 1.265, 21.889], [3.322, 0.011, 23.477], [1.567, 6.556, 23.843], [8.634, 2.522, 20.272], [1.566, 1.308, 23.846], [10.412, 0.873, 19.664], [10.464, 6.392, 19.745], [10.343, 2.288, 18.141], [6.82, 0.013, 23.476], [3.323, 3.792, 22.085], [8.568, 2.676, 22.374], [1.634, 10.316, 19.952], [6.816, 3.793, 22.086], [3.322, 1.265, 21.894], [5.071, 9.363, 23.903], [1.604, 3.666, 18.478], [6.815, 6.516, 21.894], [1.694, 8.635, 16.155], [6.818, 9.044, 22.084], [1.586, 2.368, 20.153], [10.32, 6.514, 21.89], [8.569, 7.928, 22.374], [6.819, 5.261, 23.478], [1.647, 8.895, 18.318], [1.578, 5.126, 19.959], [5.435, 6.464, 16.304], [6.36, 7.256, 18.012], [4.949, 8.968, 18.344], [1.573, 4.114, 23.9], [3.321, 6.515, 21.892], [5.074, 1.306, 23.852], [6.965, 2.266, 18.116], [8.572, 6.553, 23.844], [5.162, 3.751, 18.665], [6.675, 6.431, 19.835], [10.321, 3.79, 22.085], [5.07, 7.925, 22.375], [1.572, 2.676, 22.372], [10.321, 5.262, 23.473], [5.536, 4.456, 16.75], [6.792, 0.87, 19.687], [6.585, 10.136, 18.025], [5.069, 2.675, 22.377], [6.819, 1.267, 21.892], [7.138, 0.932, 15.912], [6.781, 6.672, 14.866], [0.179, 7.399, 18.04], [3.387, 4.852, 18.267], [5.021, 1.612, 15.472], [8.027, 9.088, 15.576], [3.3, 8.37, 14.806], [8.241, 2.983, 14.156], [10.454, 8.61, 12.454], [8.96, 7.316, 13.773], [0.98, 6.255, 15.968], [0.12, 10.202, 17.916], [3.697, 6.036, 15.398], [7.871, 5.208, 13.029], [3.66, 3.699, 15.738], [8.595, 8.776, 17.921], [1.144, 0.613, 15.696]]}, "structure_after_r2SCAN": {"cell_angstrom": [10.5, 10.5, 29.0], "elements": "O Si O Si O O O Si O O Si Si O O Si Si O Si O Si O O O O O O Si O O Si Si O Si O O O O O O O O O Si O Si Si Si Si O O O O O O O O Si Si O O O O Si Si O O Si O O O O Si O O Hf O Hf O O O O O O O Hf Hf O Hf O O O O O O O O O O O Hf O Hf O O O Hf Hf O Hf O Hf O O O O Hf O O O O O Hf Hf Hf O Hf O Hf O O O O O Hf Hf O Hf Hf Hf O Hf O Hf O Sr O O O O O Ho O Sr O Sr O O Sr Ho Sr Sr", "tags": "10011010111001110001011000111001110010000001100101111000100010110011111012112111111111122212211122222221211122212221212122211111222121122221112211111111111111111", "positions_angstrom": [[6.943, 2.765, 11.936], [8.084, 5.656, 6.52], [2.458, 1.23, 7.717], [0.419, 1.336, 11.993], [4.058, 5.997, 9.767], [4.621, 7.228, 5.426], [2.368, 3.115, 9.754], [8.967, 0.831, 7.105], [3.336, 10.204, 14.205], [5.165, 0.394, 12.546], [2.689, 3.323, 11.333], [7.81, 8.662, 6.722], [7.625, 8.585, 8.355], [6.052, 7.584, 10.161], [2.606, 6.443, 11.954], [6.524, 9.042, 9.487], [8.011, 5.58, 8.149], [2.859, 3.557, 5.688], [8.404, 7.239, 6.194], [7.712, 7.835, 14.12], [5.014, 1.647, 7.163], [6.506, 8.672, 13.253], [0.391, 0.45, 13.323], [6.356, 9.006, 6.09], [0.539, 3.223, 7.885], [4.599, 8.04, 7.889], [5.8, 3.239, 10.892], [8.89, 5.232, 10.712], [3.439, 2.298, 13.76], [5.016, 5.669, 5.84], [3.93, 6.607, 8.315], [6.851, 9.869, 10.827], [1.263, 7.415, 9.17], [2.001, 7.051, 13.301], [9.648, 1.973, 6.156], [4.716, 5.544, 7.417], [9.446, 2.025, 11.727], [10.43, 6.488, 8.873], [6.643, 5.344, 5.756], [5.637, 10.237, 8.679], [2.336, 6.854, 8.073], [2.965, 3.714, 7.299], [6.07, 1.26, 8.31], [6.029, 4.938, 11.011], [4.313, 0.949, 13.873], [10.417, 3.417, 6.366], [4.815, 8.59, 6.36], [6.529, 10.053, 12.391], [9.85, 0.458, 8.399], [9.434, 9.113, 10.497], [7.739, 0.437, 13.027], [2.459, 4.856, 11.808], [1.784, 7.187, 10.716], [3.967, 4.629, 5.093], [7.546, 1.38, 7.663], [0.984, 8.976, 8.964], [8.183, 1.984, 12.744], [3.644, 0.997, 6.574], [3.87, 9.921, 6.144], [9.304, 4.615, 6.136], [4.289, 3.031, 11.385], [1.226, 3.705, 5.384], [9.082, 5.807, 9.322], [5.222, 6.354, 10.814], [8.76, 9.914, 6.317], [3.258, 1.998, 5.328], [10.39, 10.017, 9.63], [1.519, 2.515, 12.058], [5.999, 2.414, 9.498], [4.252, 6.831, 12.058], [0.772, 0.467, 10.646], [2.073, 2.758, 8.251], [2.046, 3.376, 16.2], [3.917, 8.586, 21.753], [9.201, 2.949, 18.226], [9.152, 6.842, 19.766], [2.165, 7.472, 22.039], [2.183, 7.243, 19.852], [3.881, 9.746, 17.792], [3.995, 2.005, 17.868], [9.163, 10.013, 19.483], [5.615, 4.743, 19.73], [5.736, 1.957, 19.878], [3.976, 7.064, 17.867], [3.89, 0.58, 19.39], [3.879, 5.835, 19.45], [5.594, 9.942, 19.698], [10.915, -0.441, 23.142], [9.164, 3.656, 23.568], [5.663, 3.656, 23.575], [10.644, 4.368, 18.238], [9.167, 0.85, 23.516], [2.167, 8.91, 23.565], [5.637, 7.297, 19.895], [5.355, 8.166, 15.967], [7.803, 4.325, 18.59], [10.914, 8.586, 21.752], [9.164, 8.908, 23.567], [5.664, 6.099, 23.518], [3.916, 4.806, 23.144], [10.912, 0.809, 21.557], [3.917, -0.445, 23.144], [2.162, 6.1, 23.51], [9.201, 2.068, 19.92], [2.161, 0.852, 23.514], [10.963, 0.422, 19.352], [11.044, 5.97, 19.428], [10.892, 1.821, 17.793], [7.415, -0.443, 23.144], [3.917, 3.336, 21.753], [9.163, 2.221, 22.042], [2.188, 9.892, 19.64], [7.411, 3.337, 21.754], [3.917, 0.809, 21.562], [5.665, 8.907, 23.571], [2.139, 3.253, 18.229], [7.41, 6.06, 21.562], [2.256, 8.226, 15.92], [7.412, 8.588, 21.752], [2.15, 1.931, 19.831], [10.914, 6.058, 21.557], [9.164, 7.472, 22.041], [7.413, 4.805, 23.146], [2.21, 8.479, 17.965], [2.167, 4.705, 19.682], [5.691, 6.138, 16.14], [6.913, 6.874, 17.699], [5.527, 8.575, 18.096], [2.168, 3.658, 23.567], [3.916, 6.059, 21.56], [5.668, 0.85, 23.52], [7.48, 1.863, 17.797], [9.166, 6.097, 23.511], [5.749, 3.313, 18.325], [7.269, 6.004, 19.493], [10.916, 3.334, 21.752], [5.665, 7.469, 22.043], [2.166, 2.22, 22.04], [10.916, 4.806, 23.141], [6.035, 4.117, 16.433], [7.365, 0.454, 19.392], [7.145, 9.732, 17.732], [5.664, 2.219, 22.044], [7.413, 0.811, 21.56], [7.409, 0.563, 15.653], [6.957, 6.437, 14.615], [0.742, 6.952, 17.714], [3.906, 4.423, 17.909], [5.307, 1.348, 15.09], [8.381, 8.79, 15.212], [3.777, 8.146, 14.512], [8.419, 2.756, 14.104], [10.587, 8.648, 12.55], [8.816, 7.226, 13.117], [1.611, 5.848, 15.674], [0.672, 9.766, 17.6], [4.035, 5.648, 15.128], [8.059, 4.965, 12.939], [4.105, 3.346, 15.549], [9.144, 8.358, 17.539], [1.489, 0.684, 15.541]]}, "notes_on_the_results": {"known_limit": "Where our DFT code holds a lanthanide's 4f shell in the core, it uses pslibrary's PAW files with an added f projector. That projector was set by agreement with VASP, so a repeat in VASP isn't wholly independent. "}, "run_times": ["melt and quench of 2 cells with the learned potential PET-MAD, 64 runs (161 atoms): 2,515 to 6,656 s each on 4 vCPUs (AMD EPYC, Intel Xeon).", "r²SCAN relaxation in our DFT code, 128 runs (161 atoms): 128 to 1,848 s each on 16 vCPUs (AMD EPYC, Intel Xeon).", "HSE06 single point in our DFT code, 4 runs (161 atoms): 502 to 836 s each on 16 vCPUs (AMD EPYC, Intel Xeon)."]}